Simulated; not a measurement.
{"formula": "CaPd7Te2", "space_group": "I4/mmm", "property": "optical response and colour of a metal", "method": {"name": "r²SCAN", "program": "dft", "known_error": "In our tests on 21 metals, its reflectance near 633 nm missed the measured one by 4 percentage points in the median, but by 19 to 28 in copper, TiN and AuAl₂, and in an earlier test by 38 in VN."}, "notes": ["The spectrum is that of independent particles, without local fields or spin–orbit coupling. The free electrons' damping isn't calculated, but taken as 0.1 eV. The transitions between bands are smeared by 0.1 eV, and their lifetimes, which would smooth peaks and dips, are left out.", "A reflectance is a flat surface's at normal incidence, and the colour is that of its mirror reflection in daylight. They and ε are means over polarisations. The film is free-standing and has that mean ε, and the sunlight is AM1.5G. The sphere is far smaller than the wavelength, and a value for a range is a mean over photon energy. The dip is the lowest clear local minimum from 390 to 750 nm, and its place is only rough.", "The lowest plasmon is taken as the first energy at which ε₁ rises through zero with an ε₂ under 2, or under 5 if that zero is sharp. The strongest peak of energy loss can lie far higher. Over 8 eV ε₁ often grazes zero, so the plasmon can be many eV wide, and another zero could have counted. Its energy hasn't been tested against measurement."], "values": {"unscreened_plasma_energy_of_free_electrons_eV": 4.19, "polarisation_of_plasmon_and_onset": "none, as they are those of the mean ε", "lowest_plasmon_eV": 11.47, "interband_onset_eV": null, "reflectance_percent": {"450 nm": 48, "550 nm": 54, "633 nm": 50, "650 nm": 50}, "permittivity_at_633_nm": {"ε1": 0.1, "ε2": 17}, "dip_in_reflectance": {"wavelength_nm": 610, "reflectance_percent": 50}, "interband_ε2": {"0.5 eV": 35, "0.75 eV": 29, "1 eV": 23, "1.25 eV": 20, "1.5 eV": 17, "2 eV": 16, "3 eV": 9.6, "5 eV": 5.8}, "colour_CIELAB": {"L*": 78, "a*": -6, "b*": 5, "C*": 7}, "sunlight_absorbed_by_an_opaque_piece_percent": 44, "daylight_through_a_10_nm_film_percent": 27, "width_of_hyperbolic_range_eV": 0.0, "absorption_of_a_small_sphere_in_water_um2_per_um3": {"400 to 700 nm": 20, "700 to 1350 nm": 7.4}, "mean_interband_ε2_from_800_to_2500_nm": 25}, "structure": {"cell": {"a": 4.211, "c": 21.193}, "sites": [["Ca", "2a", 0, 0, 0], ["Pd", "2b", 0, 0, 0.5], ["Pd", "4d", 0, 0.5, 0.25], ["Pd", "8g", 0, 0.5, 0.0949], ["Te", "4e", 0, 0, 0.3299]], "relaxed_in": "r²SCAN", "starting_structure": "a calculated one from the Alexandria database"}, "ground_state": {"method": "r²SCAN", "program": "dft", "energy_above_hull_meV_per_atom": 116, "magnetic_order": "none"}, "notes_on_the_results": {"notes": ["The mean ε₁ first rises through zero at 1.67 eV, but with an ε₂ of 17 that is too damped to count as a plasmon. The lowest zero that is sharp, or has little loss, is the plasmon at 11.47 eV.", "The mean ε₂ of the transitions between bands is already over 1 at 0.3 eV, the lowest energy that is looked at, so no onset is given. A clear window, in which it stays under 1 just above the plasmon, is looked for only where the plasmon lies under 5 eV.", "At 633 nm, by axis, ε is 1.3 + 15i across c and −2.3 + 21i along c. Depending on the polarisation, it reflects 47% across c and 56% along c, a contrast of 9 points.", "The absorption of a small sphere of it in water has no strong, clear peak between 0.5 and 5 eV, but rises to 62 μm² per μm³ by 5 eV. The sphere's plasmon needs ε₁ near −3.5 and a small ε₂.", "From 1.62 eV to 2.26 eV, ε₁ is negative for one polarisation and positive for another, and that is the widest of several such stretches. But to count as hyperbolic it has to be larger in size than ε₂ in both, and no such range is 0.05 eV wide. Within that stretch it comes nearest at 2.04 eV, where ε is 1.8 + 15i across c and −2.5 + 20i along c."]}, "run_times": {"this_property": ["r²SCAN single point with independent-particle optics (10 atoms, 324 k-points, 162-point k-mesh for the optics, 181 bands, k·p interpolation between the k-points): 3.4 min on 4 vCPUs (Intel Xeon)."]}}